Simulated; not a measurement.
{"step": "AlH(CH3)Br* → AlHBr* + CH3*", "face": "Al₃Ti(110)", "about": "Part of a network of reactions for the thermal atomic layer deposition of Al3Ti on itself. The slab was cut from the crystal at rev-vdW-DF2's lattice (a = 3.833, c = 8.610 Å), and is 8.1 Å thick, with its lowest 57% of atoms held and Al outermost. In rev-vdW-DF2 it had the lowest surface energy of 23 endings of 9 low-index faces that aren't polar, each in its smallest cell, at chemical potentials midway between those of the film's equilibria with its two neighbouring solids. In rev-vdW-DF2's tests of this slab with Cl, CO and an adatom, a finer k-mesh than the energies' moved an energy of adsorption by up to 0.03 eV (1.9%), a wider cell (where the site was the same) by 0.007 eV (0.5%), and more held layers by 0.07 eV (4.5%), where the percentages are of those energies' mean size.", "method": "Plane-wave PAW DFT in our DFT code. rev-vdW-DF2 made the structures and vibrations, from starts that learned potentials proposed, and r²SCAN+rVV10, optB88-vdW and RPBE are single points on those structures. optB88-vdW is close kin to rev-vdW-DF2, so their agreement shows little, and RPBE has no dispersion, so it binds large fragments too weakly. A star marks what is adsorbed. Each fragment is alone in its cell on a clean face, where a film that grows is crowded and rough. Energies are electronic, with no zero-point energy unless they say so. The slab is Al66Ti18, with its lowest 48 atoms held, in a cell of 1.40 nm² by 25 Å, with a dipole correction. Its k-mesh is 2×2 shifted for structures and 3×3 shifted for energies, which are extrapolated from a Gaussian smearing of 0.2 eV. Each energy had a search for lower electronic states. rev-vdW-DF2's also tested for a magnet, and the other methods have spin only where it found one. Wavenumbers are with the slab held still, so by the reduced mass the stretch of a bond to one of its atoms is too low, by up to about half where that atom is much the lighter. Reactants and products are each at their lowest found, and apart, from runs that aren't among those timed here. Free molecules and solids were relaxed in rev-vdW-DF2 too, in cells and meshes of their own, and each method has one cutoff for them and the slab. Atoms count as bonded within 1.22 times the sum of their covalent radii plus 0.1 Å, and hollows of different stacking aren't told apart.", "search": "The learned potential PET-MAD began 18 scans and 40 guesses with the bonds half made, and refined the lowest, which it also tried at 24 other places. Another learned potential climbed from 32 copies of the lowest tops. DFT tried 2 of the lowest paths, and a lower one may exist. Moves between sites and conformers are taken to be faster than the step. One calculator jumped between all these structures, which is the likely cause of any warning on its trajectory's energy.", "known_errors": ["Against 15 barriers of small molecules on Ru, Rh, Ir and NiAl, derived from measurements (three are those of functionals that match molecular beams, one of them RPBE), the mean absolute error was 0.41 eV (46% of the mean size) in rev-vdW-DF2, 0.50 (55%) in r²SCAN+rVV10, 0.35 (39%) in optB88-vdW and 0.16 (18%) in RPBE. On average rev-vdW-DF2 put the 7 from the gas 0.56 eV (77%) too low, the 5 splittings on the surface 0.29 eV (31%) too low and the 3 recombinations 0.28 eV (22%) too high. In rev-vdW-DF2, 29 differences between them of over 0.2 eV (0.87 on average) were 58% off, and 86% had the right sign. So rev-vdW-DF2 missed our pass mark (0.2 eV and 25%, with differences under 50% off and 85% right in sign). RPBE met it. Trends between faces are barely tested. No measured case had a halogen, a precursor or a large ligand, or was on Mo or a silicide.", "In all 26 whole reactions that were checked against tabulated enthalpies (of metal halides, carbonyls and RuO₄), all four methods put the way from the gaseous precursor to the film too far uphill, by a mean 1.6 to 1.9 eV a molecule (47% to 57% of the mean size). Their spread doesn't show this error, and how it's shared among the steps is unknown.", "A random 162 steps were searched again on PET-MAD alone, about three times as hard and from another seed. In rev-vdW-DF2 its top was over 0.1 eV lower (about 14% of a typical barrier) in 24, and that much higher in 11. Only 10 of the lower ones were converged saddles that lead to the products, and those were at most 0.5 eV lower.", "As a test of the program alone, VASP made r²SCAN+rVV10 single points on the same structures for 1099 steps of smaller fragments without spin. Its barriers differed from our DFT code's by a mean 0.004 eV (0.6% of their mean size), and by at most 0.03."], "outcome": "The top is a saddle that was converged on DFT's forces, with a negative curvature along its mode. DFT relaxations from its two sides gave the structures before and after it. Those could stop at 0.05 eV/Å, so either may be a shelf and no true minimum. The saddle's mode hardly changes the reacting Al–C distance, so it's mainly another motion, such as a turn, a slide or an approach to the slab.", "top_above_the_reactants_eV": {"rev-vdW-DF2": 0.49, "r²SCAN+rVV10": 0.5, "optB88-vdW": 0.52, "RPBE": 0.55, "range": "0.06 eV, 12% of their mean size (0.03 eV without RPBE)"}, "top_above_the_free_molecule_eV": {"rev-vdW-DF2": -1.35, "r²SCAN+rVV10": -1.52, "optB88-vdW": -1.29, "RPBE": -0.61, "range": "0.91 eV, 76% of their mean size (0.23 eV without RPBE)", "signs": "agree"}, "reaction_energy_eV": {"rev-vdW-DF2": 0.45, "r²SCAN+rVV10": 0.5, "optB88-vdW": 0.44, "RPBE": 0.34, "range": "0.16 eV, 37% of their mean size (0.06 eV without RPBE)", "signs": "agree"}, "rates": {"about": "By transition-state theory, at kT/h over the highest in free energy of the top and the two sides, with no tunnelling, diffusion or count of equivalent paths. Where two fragments meet, a constant is per site, and is to be multiplied by both coverages. The adsorbate's atoms vibrate harmonically on a rigid slab, with imaginary modes and those under 50 cm⁻¹ raised to that, which understates the entropy of what is loosely bound.", "°C": [200, 300, 400], "forward": {"rev-vdW-DF2_zero_point_change_to_the_top_eV": -0.03, "rev-vdW-DF2_prefactor_over_the_top_at_300_°C_per_s": "1.3e+12", "log10_rate_constant_per_s": {"rev-vdW-DF2": [7.2, 8.1, 8.7], "r²SCAN+rVV10": [7.1, 8.0, 8.6], "optB88-vdW": [6.9, 7.8, 8.5], "RPBE": [6.5, 7.5, 8.2], "range": [0.7, 0.6, 0.5], "range_without_RPBE": [0.3, 0.3, 0.2]}}, "backward": {"rev-vdW-DF2_zero_point_change_to_the_top_eV": -0.02, "rev-vdW-DF2_prefactor_over_the_top_at_300_°C_per_s": "4.4e+11", "log10_rate_constant_per_s": {"rev-vdW-DF2": [11.4, 11.5, 11.5], "r²SCAN+rVV10": [11.8, 11.8, 11.8], "optB88-vdW": [11.0, 11.1, 11.2], "RPBE": [9.6, 10.0, 10.3], "range": [2.2, 1.8, 1.5], "range_without_RPBE": [0.8, 0.7, 0.6]}}, "from_the_gas": {"about": "Of an ideal gas that is trapped at every collision, and then either leaves or takes this step, on 15 sites a nm².", "collisions_per_site_and_s_at_10_Pa": [7300.0, 6600.0, 6100.0], "log10_chance_per_collision": {"rev-vdW-DF2": [0.0, 0.0, 0.0], "r²SCAN+rVV10": [0.0, 0.0, 0.0], "optB88-vdW": [0.0, 0.0, 0.0], "RPBE": [-0.1, -0.4, -0.9], "range": [0.1, 0.4, 0.9], "range_without_RPBE": [0.0, 0.0, 0.0]}}}, "in_rev-vdW-DF2": {"apart": {"AlH(CH3)Br*": "Al to 4 Al and 1 Ti; Br to 1 Al; H to 1 Al", "AlHBr*": "Al to 4 Al and 1 Ti; H to 1 Al", "CH3*": "C to 1 Al"}, "along_the_path": {"before": {"eV_against_the_top_on_the_structures_mesh": -0.49, "parting_Al1–C3_Å": 1.98, "bonded": "Al to 4 Al and 1 Ti; Br to 1 Al; H to 1 Al"}, "top": {"eV_against_the_top_on_the_structures_mesh": 0.0, "parting_Al1–C3_Å": 2.29, "bonded": "Al to 4 Al and 1 Ti; Br to 1 Al; C to 1 Al"}, "after": {"eV_against_the_top_on_the_structures_mesh": -0.11, "parting_Al1–C3_Å": 3.13, "bonded": "Al to 4 Al and 1 Ti; Br to 1 Al; C to 1 Al"}}, "at_the_top": {"bonds_to_the_slab_Å": {"Al1–Al(s)": [2.62, 2.74, 3.02, 3.12], "Al1–Ti(s)": [2.71], "Br2–Al(s)": [2.68], "C3–Al(s)": [2.15]}, "own_bonds_Å": {"Al1–Br2": 2.48, "Al1–C3": 2.29, "C3–H4": 1.11, "C3–H5": 1.11, "C3–H6": 1.1, "Al1–H7": 1.65}, "bader_charge_e": -1.11, "bader_charges_e": {"Al1": 1.23, "Br2": -0.8, "C3": -0.87, "H4": 0.02, "H5": 0.03, "H6": 0.01, "H7": -0.73}, "work_function_eV": {"clean": 4.3, "with_it": 4.39}, "d_band_centre_of_the_bonded_atoms_when_clean_eV": 1.23, "largest_move_of_a_slab_atom_Å": 0.16, "wavenumbers_cm-1": "118i 42 96 107 138 156 185 220 247 358 383 541 622 681 1196 1375 1392 1609 2900 2946 3009", "structure_Å": "Al1 0.00 0.00 1.38; Br2 -1.02 -1.84 2.70; C3 -1.40 1.57 2.29; H4 -0.72 1.25 3.10; H5 -1.42 2.67 2.41; H6 -2.40 1.18 2.53; H7 1.34 0.66 2.08; Ti(s) 0.05 -0.27 -1.32; Al(s) -1.33 -2.39 0.09; Al(s) 1.46 1.86 -0.01; Al(s) 1.42 -2.38 -0.06; Al(s) -1.35 1.88 0.16"}}, "notes": ["No barrier was sought between the gas and its adsorbed state."], "run_times": ["a search for a fragment's poses with the learned potential PET-MAD (91 atoms): 382 s on 16 vCPUs (AMD EPYC).", "a search for a step's saddles with the learned potential PET-MAD (91 atoms): 647 s on 16 vCPUs (AMD EPYC).", "rev-vdW-DF2 search for a saddle and its ends in our DFT code, with the learned potential PET-MAD choosing the steps (91 atoms): 501 s on 16 vCPUs (AMD EPYC).", "rev-vdW-DF2 relaxation of a slab in our DFT code (84 atoms): 22 s on 16 vCPUs (AMD EPYC).", "rev-vdW-DF2 single point on a slab in our DFT code, with a search for lower electronic states, 3 runs (84 to 91 atoms): 16 to 228 s each on 16 vCPUs (AMD EPYC).", "r²SCAN+rVV10 single point on a slab in our DFT code, with a search for lower electronic states, 2 runs (84 to 91 atoms): 87 to 100 s each on 16 vCPUs (AMD EPYC).", "optB88-vdW single point on a slab in our DFT code, with a search for lower electronic states, 2 runs (84 to 91 atoms): 23 to 43 s each on 16 vCPUs (AMD EPYC).", "RPBE single point on a slab in our DFT code, with a search for lower electronic states, 2 runs (84 to 91 atoms): 21 to 29 s each on 16 vCPUs (AMD EPYC).", "searches for saddles and their ends with a learned potential, and not DFT (91 atoms): 55 s on one shared H100.", "rev-vdW-DF2 force constants of an adsorbate by finite differences in our DFT code, 2 runs (91 atoms): 284 to 1,057 s each on 16 vCPUs (AMD EPYC, Intel Xeon)."]}